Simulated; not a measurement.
{"formula": "AgXeF9", "space_group": "I4/m", "property": "spin–orbit splittings at the band edges", "method": {"name": "r²SCAN with spin–orbit coupling", "program": "dft", "known_error": "In our tests on 11 semiconductors with no atom heavier than tellurium, r²SCAN's split-off energies were typically 5% under the measured ones (in Carrier and Wei, arXiv:cond-mat/0403409), while its gaps are usually too narrow, and its spin splittings have had only one test against measurement (Sakano et al., arXiv:1205.3005)."}, "notes": ["The bands, and so the gap, were made self-consistent with spin–orbit coupling, with no atom moved.", "The crystal has an inversion, which with time reversal keeps every level twofold, so no band's spins are split.", "Coordinates of k are in the reciprocal axes of the conventional cell.", "The remaining notes are on the crystal's structure and ground state.", "r²SCAN+rVV10 puts Cu's and Ag's filled d levels too high, so such a compound's gap is typically 1 to 2 eV too narrow, and can close."], "structure": {"cell": {"a": 5.499, "c": 20.096}, "sites": [["Ag", "4c", 0, 0.5, 0], ["Xe", "4e", 0, 0, 0.1545], ["F", "4e", 0, 0, 0.2467], ["F", "16i", 0.137, 0.3035, 0.1743], ["F", "16i", 0.1616, 0.6963, 0.0657]], "relaxed_in": "r²SCAN+rVV10", "starting_structure": "a calculated one from the Materials Project"}, "values": {"r²SCAN_gap_without_the_coupling_eV": 1.99, "r²SCAN_gap_with_the_coupling_eV": 1.98, "valence_top_at": "zone-boundary point k = (0, 0, 1)", "conduction_bottom_at": "zone-boundary point k = (0.5, 0, 0.5)", "valence_spin_splitting_meV": 0, "valence_spin_splitting_coefficient_α_eV_Å": 0, "conduction_spin_splitting_meV": 0, "conduction_spin_splitting_coefficient_α_eV_Å": 0}, "ground_state": {"method": "r²SCAN+rVV10", "program": "dft", "energy_above_hull_meV_per_atom": 0, "magnetic_order": "none"}, "notes_on_the_results": {"notes": ["Without the coupling, neither edge is a threefold level that lies clear of the other bands, so no split-off energy is given."]}, "run_times": {"this_property": ["r²SCAN single point, 2 runs (22 atoms): 12 s (36 k-points) and 24 s (128 k-points) on 4 vCPUs (AMD EPYC).", "r²SCAN single point with band energies (22 atoms, 36 k-points, bands at 46 k-points): 9 s on 16 vCPUs (AMD EPYC).", "r²SCAN single point with band energies (22 atoms, 36 k-points, bands at 15 k-points): 12 s on 4 vCPUs (AMD EPYC).", "r²SCAN+SOC single point with band energies (22 atoms, 36 k-points, with a search for the band edges over many further k-points): 15 s on 16 vCPUs (AMD EPYC).", "Together these used 9.6 vCPU-minutes."]}}